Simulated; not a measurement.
{"formula": "SrNb6O16", "space_group": "Amm2", "property": "orbital make-up of the electronic states", "method": {"name": "r²SCAN, with Löwdin's projections of the states", "program": "our DFT code", "known_error": "In our tests on 61 crystals, our DFT code and VASP agreed within 0.05 eV on a centre and 1 point on a share nine times in ten, but another choice of orbitals often changes a share by 10 to 60% of itself, and typically moves a centre by 0.1 eV, or by 0.3 for an early metal's d and 0.7 for a metal's p."}, "notes": ["Our DFT code projects the states on free atoms' orbitals, made orthogonal by Löwdin's method, and our own script averages over energy, so counts and shares are approximate.", "A shell's centre is the mean energy of the middle 80% of its filled states, over all its element's atoms, and its marks are the means around their 10% and 90% points. Its count includes its share of the bonds, so a formally empty shell has one too.", "What a shell has below the lowest energy that is counted, as in the 2s bands of N, O and F, is left out, so its count can be short.", "Energies are from the valence-band top, and states are counted down to −12 eV. A shell may have gaps between its marks, so its centre is a mean and needn't be a level. Weight in a distant band can pull a mark far out, and the centre too.", "The shares of the highest filled and the lowest empty state are means over any states that are degenerate with them. Those within 0.3 eV can differ, since a flatter band nearby can outweigh that state.", "The rest of the states lies in shells that aren't named, such as most elements' outer s, or in no orbital, as between the atoms. Most metals' empty p shells aren't projected on, so their neighbours' counts and shares take in part of that weight.", "The empty d shell of Sr is projected on for the shares, and not for the counts.", "The d shell of Sr is wide enough to take in part of the neighbours' states, so its weight in the filled states can be too high.", "The remaining notes are on the crystal's structure and ground state.", "The gap in r²SCAN is typically 20 to 30% too narrow, by our tests."], "values": {"filled_shells": {"Nb 4d": {"electrons_per_atom": 2.5, "centre_eV": -4.05, "lower_mark_eV": -5.6, "upper_mark_eV": -2.1}, "O 2p": {"electrons_per_atom": 4.9, "centre_eV": -2.65, "lower_mark_eV": -5.1, "upper_mark_eV": -0.8}}, "shares_within_0.3_eV_of_the_valence_band_top_percent": {"O 2p": 98, "Nb 4d": 1, "the rest": 1}, "shares_within_0.3_eV_of_the_conduction_band_bottom_percent": {"Nb 4d": 93, "O 2p": 6, "the rest": 1}, "shares_of_the_highest_filled_state_percent": {"O 2p": 99, "Nb 4d": 1, "the rest": 1}, "shares_of_the_lowest_empty_state_percent": {"Nb 4d": 99}}, "structure": {"cell": {"a": 3.862, "b": 10.361, "c": 14.839}, "sites": [["Sr", "2a", 0, 0, -0.0005], ["Nb", "2b", 0.5, 0, 0.1914], ["Nb", "2b", 0.5, 0, 0.4051], ["Nb", "4e", 0.5, 0.1817, 0.8368], ["Nb", "4e", 0.5, 0.1868, 0.5837], ["O", "2a", 0, 0, 0.1747], ["O", "2a", 0, 0, 0.396], ["O", "2b", 0.5, 0, 0.5417], ["O", "2b", 0.5, 0, 0.8864], ["O", "4d", 0, 0.1716, 0.86], ["O", "4d", 0, 0.186, 0.5861], ["O", "4e", 0.5, 0.1242, 0.2879], ["O", "4e", 0.5, 0.1277, 0.0844], ["O", "4e", 0.5, 0.1483, 0.7145], ["O", "4e", 0.5, 0.1926, 0.4451]], "relaxed_in": "r²SCAN", "starting_structure": "a calculated one from the Materials Project"}, "ground_state": {"method": "r²SCAN", "program": "our DFT code", "energy_above_hull_meV_per_atom": 19, "magnetic_order": "none"}, "run_times": {"this_property": ["Our DFT code, r²SCAN single point with density of states, 2 runs (23 atoms, 63 k-points, 686-point k-mesh for the density of states): 83 s to 1.8 min each on 16 vCPUs (AMD EPYC).", "Of these, the runs added for the analysis of the shells used 29 vCPU-minutes.", "Of these, the runs added for the analysis of the band edges used 22 vCPU-minutes."]}}